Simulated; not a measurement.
{"step": "SiH2N(CH3)2* → SiHN(CH3)2* + H*", "face": "CoSi(100)", "about": "Part of a network of reactions for the thermal atomic layer deposition of CoSi on itself. The slab was cut from the crystal at rev-vdW-DF2's lattice (a = 4.419 Å), and is 7.5 Å thick, with its lowest 50% of atoms held and Co and Si outermost. In rev-vdW-DF2 it had the lowest surface energy, by only 1 to 3%, of 29 endings of 6 low-index faces that aren't polar, each in its smallest cell, at chemical potentials midway between those of the film's equilibria with its two neighbouring solids. In rev-vdW-DF2's tests of this slab with Cl, CO and an adatom, a finer k-mesh than the energies' moved an energy of adsorption by up to 0.008 eV (0.5%), a wider cell (where the site was the same) by 0.005 eV (0.3%), and more held layers by 0.01 eV (0.7%), where the percentages are of those energies' mean size. The clean slab has no moment in rev-vdW-DF2, but r²SCAN+rVV10 has a magnetic state that is 20 meV an atom lower, which isn't used.", "method": "Plane-wave PAW DFT in our DFT code. rev-vdW-DF2 made the structures and vibrations, from starts that learned potentials proposed, and r²SCAN+rVV10, optB88-vdW and RPBE are single points on those structures. optB88-vdW is close kin to rev-vdW-DF2, so their agreement shows little, and RPBE has no dispersion, so it binds large fragments too weakly. A star marks what is adsorbed. Each fragment is alone in its cell on a clean face, where a film that grows is crowded and rough. Energies are electronic, with no zero-point energy unless they say so. The slab is Co48Si48, with its lowest 48 atoms held, in a cell of 1.17 nm² by 25 Å, with a dipole correction. Its k-mesh is 2×2 shifted for structures and 3×3 for energies, which are extrapolated from a Gaussian smearing of 0.2 eV. Each energy had a search for lower electronic states. rev-vdW-DF2's also tested for a magnet, and the other methods have spin only where it found one. Wavenumbers are with the slab held still, so by the reduced mass the stretch of a bond to one of its atoms is too low, by up to about half where that atom is much the lighter. Reactants and products are each at their lowest found, and apart, from runs that aren't among those timed here. Atoms count as bonded within 1.22 times the sum of their covalent radii plus 0.1 Å, and hollows of different stacking aren't told apart.", "search": "The learned potential PET-MAD began 18 scans and 40 guesses with the bonds half made, and refined the lowest, which it also tried at 24 other places. Another learned potential climbed from 32 copies of the lowest tops. DFT tried 2 of the lowest paths, and a lower one may exist. Moves between sites and conformers are taken to be faster than the step. One calculator jumped between all these structures, which is the likely cause of any warning on its trajectory's energy.", "known_errors": ["Against 15 barriers of small molecules on Ru, Rh, Ir and NiAl, derived from measurements (three are those of functionals that match molecular beams, one of them RPBE), the mean absolute error was 0.41 eV (46% of the mean size) in rev-vdW-DF2, 0.50 (55%) in r²SCAN+rVV10, 0.35 (39%) in optB88-vdW and 0.16 (18%) in RPBE. On average rev-vdW-DF2 put the 7 from the gas 0.56 eV (77%) too low, the 5 splittings on the surface 0.29 eV (31%) too low and the 3 recombinations 0.28 eV (22%) too high. In rev-vdW-DF2, 29 differences between them of over 0.2 eV (0.87 on average) were 58% off, and 86% had the right sign. So rev-vdW-DF2 missed our pass mark (0.2 eV and 25%, with differences under 50% off and 85% right in sign). RPBE met it. Trends between faces are barely tested. No measured case had a halogen, a precursor or a large ligand, or was on Mo or a silicide.", "A random 162 steps were searched again on PET-MAD alone, about three times as hard and from another seed. In rev-vdW-DF2 its top was over 0.1 eV lower (about 14% of a typical barrier) in 24, and that much higher in 11. Only 10 of the lower ones were converged saddles that lead to the products, and those were at most 0.5 eV lower.", "As a test of the program alone, VASP made r²SCAN+rVV10 single points on the same structures for 1099 steps of smaller fragments without spin. Its barriers differed from our DFT code's by a mean 0.004 eV (0.6% of their mean size), and by at most 0.03."], "outcome": "The top is a saddle that was converged on DFT's forces, with a negative curvature along its mode. DFT relaxations from its two sides gave the structures before and after it. Those could stop at 0.05 eV/Å, so either may be a shelf and no true minimum.", "top_above_the_reactants_eV": {"rev-vdW-DF2": 0.41, "r²SCAN+rVV10": 0.51, "optB88-vdW": 0.39, "RPBE": 0.33, "range": "0.18 eV, 44% of their mean size (0.12 eV without RPBE)"}, "reaction_energy_eV": {"rev-vdW-DF2": 0.32, "r²SCAN+rVV10": 0.36, "optB88-vdW": 0.31, "RPBE": 0.28, "range": "0.08 eV, 25% of their mean size (0.05 eV without RPBE)", "signs": "agree"}, "rates": {"about": "By transition-state theory, at kT/h over the highest in free energy of the top and the two sides, with no tunnelling, diffusion or count of equivalent paths. Where two fragments meet, a constant is per site, and is to be multiplied by both coverages. The adsorbate's atoms vibrate harmonically on a rigid slab, with imaginary modes and those under 50 cm⁻¹ raised to that, which understates the entropy of what is loosely bound.", "°C": [200, 300, 400], "forward": {"rev-vdW-DF2_zero_point_change_to_the_top_eV": -0.06, "rev-vdW-DF2_prefactor_over_the_top_at_300_°C_per_s": "2.0e+13", "log10_rate_constant_per_s": {"rev-vdW-DF2": [9.6, 10.3, 10.8], "r²SCAN+rVV10": [8.4, 9.3, 10.0], "optB88-vdW": [9.8, 10.4, 10.9], "RPBE": [10.4, 11.0, 11.4], "range": [2.0, 1.7, 1.4], "range_without_RPBE": [1.4, 1.1, 0.9]}}, "backward": {"rev-vdW-DF2_zero_point_change_to_the_top_eV": -0.02, "rev-vdW-DF2_prefactor_over_the_top_at_300_°C_per_s": "1.5e+13", "log10_rate_constant_per_s": {"rev-vdW-DF2": [12.4, 12.6, 12.7], "r²SCAN+rVV10": [11.7, 12.0, 12.2], "optB88-vdW": [12.5, 12.6, 12.8], "RPBE": [12.8, 12.9, 13.0], "range": [1.1, 0.9, 0.8], "range_without_RPBE": [0.8, 0.6, 0.6]}}}, "in_rev-vdW-DF2": {"apart": {"SiH2N(CH3)2*": "N to 1 Si; Si to 2 Co and 2 Si; H to 1 Co", "SiHN(CH3)2*": "N to 1 Si; Si to 2 Co and 2 Si", "H*": "H to 1 Co and 1 Si"}, "along_the_path": {"before": {"eV_against_the_top_on_the_structures_mesh": -0.05, "parting_Si10–H12_Å": 1.77, "bonded": "N to 1 Co; Si to 2 Co and 1 Si; H to 1 Co"}, "top": {"eV_against_the_top_on_the_structures_mesh": 0.0, "parting_Si10–H12_Å": 2.36, "bonded": "N to 1 Co; Si to 2 Co and 1 Si; H to 1 Co"}, "after": {"eV_against_the_top_on_the_structures_mesh": -0.07, "parting_Si10–H12_Å": 3.1, "bonded": "N to 1 Co; Si to 2 Co and 1 Si; H to 1 Co and 1 Si"}}, "at_the_top": {"bonds_to_the_slab_Å": {"N5–Co(s)": [2.13], "Si10–Co(s)": [2.26, 2.3], "Si10–Si(s)": [2.58], "H12–Co(s)": [1.52]}, "own_bonds_Å": {"C1–N5": 1.48, "N5–C6": 1.48, "N5–Si10": 1.87, "Si10–H11": 1.51}, "bader_charge_e": 0.12, "bader_charges_e": {"C1": 0.29, "N5": -1.3, "C6": 0.3, "Si10": 1.58}, "work_function_eV": {"clean": 4.79, "with_it": 4.2}, "d_band_centre_of_the_bonded_atoms_when_clean_eV": -1.15, "largest_move_of_a_slab_atom_Å": 0.29, "wavenumbers_cm-1": "250i 90 105 155 184 209 247 264 286 322 384 392 435 542 552 788 889 1009 1072 1101 1133 1201 1386 1412 1418 1428 1436 1446 1827 2054 2895 2897 2968 2971 2995 3000", "structure_Å": "C1 0.00 0.00 2.75; H2 -0.98 0.46 2.95; H3 0.52 -0.19 3.71; H4 0.60 0.71 2.16; N5 -0.19 -1.26 2.00; C6 -0.96 -2.20 2.85; H7 -0.45 -2.35 3.82; H8 -1.96 -1.79 3.04; H9 -1.07 -3.17 2.36; Si10 1.44 -1.91 1.34; H11 2.40 -1.51 2.43; H12 2.08 -4.17 1.59; Co(s) -1.03 -0.94 0.07; Co(s) 1.42 -1.40 -0.86; Si(s) -0.26 -3.08 -0.20; Co(s) 1.89 -3.81 0.12"}}, "run_times": ["a search for a fragment's poses with the learned potential PET-MAD (108 atoms): 837 s on 16 vCPUs (AMD EPYC).", "a search for a step's saddles with the learned potential PET-MAD (108 atoms): 1,580 s on 16 vCPUs (AMD EPYC).", "rev-vdW-DF2 search for a saddle and its ends in our DFT code, with the learned potential PET-MAD choosing the steps (108 atoms): 720 s on 16 vCPUs (AMD EPYC).", "rev-vdW-DF2 relaxation of a slab in our DFT code (96 atoms): 26 s on 16 vCPUs (AMD EPYC).", "rev-vdW-DF2 single point on a slab in our DFT code, with a search for lower electronic states, 3 runs (96 to 108 atoms): 18 to 671 s each on 16 vCPUs (AMD EPYC).", "r²SCAN+rVV10 single point on a slab in our DFT code, with a search for lower electronic states, 2 runs (96 to 108 atoms): 173 to 243 s each on 16 vCPUs (AMD EPYC).", "optB88-vdW single point on a slab in our DFT code, with a search for lower electronic states, 2 runs (96 to 108 atoms): 42 to 93 s each on 16 vCPUs (AMD EPYC).", "RPBE single point on a slab in our DFT code, with a search for lower electronic states, 2 runs (96 to 108 atoms): 36 to 76 s each on 16 vCPUs (AMD EPYC).", "searches for saddles and their ends with a learned potential, and not DFT (108 atoms): 37 s on one shared H100.", "rev-vdW-DF2 force constants of an adsorbate by finite differences in our DFT code, 2 runs (108 atoms): 717 to 866 s each on 16 vCPUs (AMD EPYC)."]}